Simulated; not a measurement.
{"formula": "Mg2OSe", "space_group": "Pmmn", "property": "point defect", "of": {"defect": "O on Se's site"}, "method": {"name": "HSE06 supercell at one k-point, with the atoms held where r²SCAN left them after a search in PBEsol, and corrected for its size", "program": "VASP 6.6.1, with our DFT code for the band gap and the permittivities, and pydefect 0.10.1 for the correction", "known_error": "This sort of defect wasn't checked systematically, but donors' levels deeper than 0.1 eV were 0.3 eV from measured ones on average, and anion vacancies' 0.5 eV; it binds localised holes less deeply than our study in r²SCAN, by up to 2 eV in the widest gaps."}, "notes": ["Charges from +2 to −2 were calculated, in a supercell of 64 atoms whose images lie 10.9 Å apart. There, at one mean-value k-point, away from Γ, VASP relaxed 19 defect structures with PBEsol, and then, with r²SCAN, the best at each charge that the defect held. A relaxation stops, often at its first step in the second functional, once it is predicted to gain under 4 meV more in the first or 8 meV in the second, and that gain is counted. One that runs out of steps may have up to 50 meV left. The size correction (after Kumagai and Oba) uses a static permittivity of 12.6 to 15.2 by axis.", "An electron that might trap itself beside it wasn't sought. Only the nearest neighbours are listed, so longer bonds may be left out.", "The remaining notes are on the crystal's structure and ground state.", "The gap in r²SCAN is typically 20 to 30% too narrow, by our tests."], "caution": "Some of these results are doubtful; see the notes after them.", "structure": {"origin_choice": 2, "cell": {"a": 3.684, "b": 4.047, "c": 8.092}, "sites": [["Mg", "2a", 0.25, 0.25, 0.1697], ["Mg", "2b", 0.25, 0.75, 0.4538], ["O", "2a", 0.25, 0.25, 0.4237], ["Se", "2a", 0.25, 0.25, 0.8339]], "relaxed_in": "r²SCAN", "starting_structure": "a calculated one from the Alexandria database"}, "values": {"host_band_gap_eV": 3.57, "stable_charges": [0, -2], "further_charges_may_be_stable": true, "transition_levels": [{"charges": "0/-2", "above_valence_band_eV": 3.5, "below_conduction_band_eV": 0.07}]}, "ground_state": {"method": "r²SCAN", "program": "our DFT code", "energy_above_hull_meV_per_atom": 71, "magnetic_order": "none"}, "notes_on_the_results": {"notes": ["VASP then ran HSE06 on four of the defect's structures and on the perfect cell, with the atoms held. Those are the states that were stable in r²SCAN or might become so, and the hybrid hasn't tested any other charge. The valence-band top is the perfect cell's highest level, moved by r²SCAN's step from its k-point to the true top, and the gap of 3.6 eV is HSE06's by our DFT code.", "As the Fermi level rises through the gap, the defect's charge goes from 0 to −2. (0/−2) lies 3.50 eV above the valence-band top and 0.07 eV below the conduction-band bottom. It takes more than one electron at once, but there the charge −1 lies 0.07 eV higher, so near that a negative U isn't shown. No positive state was found to be stable in the gap (though the crossing (+1/0) lies only 0.07 eV inside the valence band).", "Counting from the valence-band top, the study from r²SCAN's energies, in the same gap, has (+1/0) at 0.20 eV. That study's energy at a charge of +1 isn't plain r²SCAN's, whose self-interaction tends to spread a carrier. The trapped hole's energy is taken from its orbital, as calculated in the same structure without that carrier.", "At a charge of 0, it has 3 Mg at 1.99 to 2.06 Å, where Se had 7 Mg at 2.72 to 2.97 Å (of which 4 Mg are now 3.31 to 3.40 Å away), and lies 0.6 Å off the site. At a charge of −2, it has 4 Mg at 1.98 to 2.03 Å, where Se had 7 Mg at 2.72 to 2.97 Å (of which 3 Mg are now 3.61 to 3.78 Å away), and lies 1.0 Å off the site, and one Mg atom has moved 1.4 Å towards the defect's site.", "That near the conduction-band bottom, and at so high a charge, (0/−2) may not lie in the gap at all, given the error of the correction for the cell's size.", "HSE06 often makes so wide a gap too narrow, by a few tenths of an eV or, in the widest, by over 2 eV, so levels may lie further from one edge or both than is given, and one just inside the true gap may be missed."]}, "run_times": {"this_property": ["Our DFT code, r²SCAN single point (8 atoms, 72 k-points): 5 s on 4 vCPUs (Intel Xeon 6975P-C).", "Our DFT code, HSE06 single point with band energies (8 atoms, 75 k-points, bands at 3 k-points): 28 s on 16 vCPUs (Intel Xeon).", "Our DFT code, r²SCAN single point with band energies (8 atoms, 160 k-points, bands at 4 k-points): 5 s on 4 vCPUs (AMD EPYC 9R45).", "Our DFT code, r²SCAN DFPT Γ-point phonons, permittivity and Born charges with their ground state (8 atoms, 72 k-points, 500-point k-mesh for the density and further k-points of its own for the field's response): 26 s on 16 vCPUs (AMD EPYC).", "pydefect, finite-size charge corrections, 25 runs: 1 to 4 s each on 4 vCPUs (AMD EPYC), summing to 64 s.", "Its runs, timed or not, include those on the perfect crystal, and the semilocal search for the defect's structures."]}}